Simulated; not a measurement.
{"formula": "CdGe2O5", "space_group": "P-1", "property": "electronic permittivity and Born charges", "method": {"name": "HSE06 perturbation theory, with the ions held, on the structure from r²SCAN", "program": "dft", "known_error": "In our tests of HSE06 on 19 crystals without moments, the electronic permittivity was typically 2% from the measured one, and at worst 35% too low."}, "notes": ["The indices and the reflectance, at normal incidence, hold well below the gap and above the vibrations, and the polarisability is by Clausius and Mossotti's relation. A single permittivity is a mean over directions, and the single index and the reflectance follow from the mean electronic permittivity. The principal indices are listed lowest first, and the birefringence is their spread.", "Tensors have x along a and y in the plane of a and b, and a Born tensor is that of the atom at its site's listed position, with a row for each direction of the field. An element's sites are numbered in the structure's order.", "The structure's stability wasn't tested in HSE06.", "The remaining notes are on the crystal's structure and ground state.", "The gap of an oxide of Zn, Cd, In or tetravalent Sn in r²SCAN is often half the real one."], "structure": {"cell": {"a": 5.347, "b": 5.537, "c": 6.925, "alpha": 105.39, "beta": 102.05, "gamma": 106.88}, "sites": [["Cd", "2i", 0.3384, 0.6894, 0.2326], ["Ge", "1a", 0, 0, 0], ["Ge", "1b", 0, 0, 0.5], ["Ge", "2i", 0.3136, 0.6802, 0.749], ["O", "2i", 0.0645, 0.6765, 0.8799], ["O", "2i", 0.0848, 0.9441, 0.2513], ["O", "2i", 0.2767, 0.3546, 0.6006], ["O", "2i", 0.2907, 0.8734, 0.5878], ["O", "2i", 0.3767, 0.2199, 0.0503]], "relaxed_in": "r²SCAN", "starting_structure": "a calculated one from the Materials Project"}, "values": {"electronic_permittivity": 3.69, "refractive_index": 1.92, "principal_refractive_indices": [1.892, 1.917, 1.95], "birefringence": 0.058, "reflectance_below_the_gap": 0.099, "electronic_polarisability_Å3_per_formula_unit": 10.1, "electronic_permittivity_tensor": [[3.73, -0.09, 0.05], [-0.09, 3.66, 0.01], [0.05, 0.01, 3.67]], "born_charges_e": [{"site": "Cd", "mean": 2.55, "tensor": [[2.71, -0.05, 0.12], [-0.04, 2.53, 0.1], [0.04, 0.1, 2.41]]}, {"site": "Ge1", "mean": 4.29, "tensor": [[4.56, 0.02, -0.13], [0.05, 4.11, -0.2], [0.38, 0.17, 4.2]]}, {"site": "Ge2", "mean": 4.39, "tensor": [[4.16, -0.03, -0.11], [-0.07, 4.44, -0.01], [0.36, 0.3, 4.58]]}, {"site": "Ge3", "mean": 3.4, "tensor": [[3.41, -0.23, 0.13], [-0.24, 3.54, 0.16], [-0.16, -0.15, 3.25]]}, {"site": "O1", "mean": -2.07, "tensor": [[-2.37, 0.12, 0.43], [0.08, -1.98, -0.19], [0.33, -0.18, -1.85]]}, {"site": "O2", "mean": -2.06, "tensor": [[-1.86, 0.13, 0.32], [0.14, -1.7, 0.48], [0.24, 0.43, -2.63]]}, {"site": "O3", "mean": -2.02, "tensor": [[-1.75, 0.01, -0.18], [0.07, -2.61, -0.6], [-0.18, -0.65, -1.71]]}, {"site": "O4", "mean": -2.09, "tensor": [[-1.99, 0.37, -0.27], [0.39, -2.23, 0.42], [-0.28, 0.43, -2.04]]}, {"site": "O5", "mean": -2.05, "tensor": [[-2.49, -0.35, -0.44], [-0.39, -1.82, -0.26], [-0.37, -0.22, -1.82]]}]}, "ground_state": {"method": "r²SCAN", "program": "dft", "energy_above_hull_meV_per_atom": 7, "magnetic_order": "none"}, "run_times": {"this_property": ["HSE06 single point (16 atoms, 36 k-points): 12 s on 16 vCPUs (AMD EPYC).", "HSE06 DFPT permittivity and Born charges with their ground state (16 atoms, 36 k-points, further k-points of its own for the field's response): 2.6 min on 16 vCPUs (Intel Xeon).", "Together these used 44 vCPU-minutes."]}}